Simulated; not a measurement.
{"formula": "NiFe2O4", "space_group": "Imma", "property": "the electronic and static permittivities, Born charges and optical vibrations at Γ", "method": {"name": "a repeat of the dielectric response, starting from the crystal as relaxed in r²SCAN+U (U = 2.4 eV on Ni and 2.5 eV on Fe)", "program": "VASP 6.6.1", "run_in": "PBEsol+U", "the_first_calculation_was_run_in": "PBEsol+U", "as_run": ["VASP calculated the response to a field by perturbation theory, and the vibrations at Γ from displacements in PBEsol+U, for the crystal as our DFT code relaxed it, in its magnetic order."], "by_quantity": ["birefringence: PBEsol+U, of the electrons alone, at long wavelengths, on the crystal relaxed again in that; in size", "electronic permittivity, static permittivity: PBEsol+U, on the crystal relaxed again in that", "refractive index: PBEsol+U, of the electrons alone, at long wavelengths, on the crystal relaxed again in that"], "the_first_calculation_in_general": "Perturbation theory gives the electronic permittivity and Born charges, without dispersion corrections. Where it can't take the ground state's functional, the crystal is relaxed in another. Harmonic vibrations give the ions' part. Against measurements, r²SCAN's electronic permittivity was typically 5% off (HSE06's 2%), at worst 31% high or 66% low, and the top frequency 3%. Across 120 crystals, r²SCAN's static permittivity was typically 4% off below 20, and 21% above. Our DFT code gives the electrons' response and force constants. A repeat uses VASP. Our own scripts take slopes where VASP gives only forces or Berry phases, impose symmetry and sum rules, find the modes, and apply Gonze and Lee's formulas.", "caveats": ["VASP's response to a field is on a fixed k-mesh, and unlike our DFT code's has no test of its own error.", "The real crystal is a cubic inverse spinel, with Ni and Fe mixed on the octahedral sites. This is an ordered model of it, in Imma, whose a and b axes lie at 45° to the cube's."]}, "notes": ["VASP calculated the response to a field by perturbation theory, and the vibrations at Γ from displacements in PBEsol+U, for the crystal as our DFT code relaxed it, in its magnetic order.", "VASP's response to a field is on a fixed k-mesh, and unlike our DFT code's has no test of its own error."], "structure": {"cell": {"a": 5.931, "b": 5.904, "c": 8.333}, "sites": [["Ni", "4a", 0, 0, 0], ["Fe", "4c", 0.25, 0.25, 0.25], ["Fe", "4e", 0, 0.25, 0.6211], ["O", "8h", 0, 0.0145, 0.2481], ["O", "8i", 0.2411, 0.25, 0.0095]], "relaxed_in": "r²SCAN+U (U = 2.4 eV on Ni and 2.5 eV on Fe)", "starting_structure": "a calculated one from the Materials Project"}, "values": {"electronic_permittivity": 6.55, "static_permittivity": 14.9, "refractive_index": 2.56, "birefringence": 0.048, "lowest_optical_vibration_at_Γ_in_cm⁻¹": 143, "highest_vibration_at_Γ_without_the_longitudinal_shift_in_cm⁻¹": 679, "highest_vibration_at_Γ_with_the_longitudinal_shift_in_cm⁻¹": 680}, "notes_on_the_results": {"notes": ["Electronic permittivity ε∞, with the ions held: 6.60 along a, 6.41 along b and 6.65 along c, with a mean of 6.55. Well below the gap and above the vibrations, the mean gives a refractive index of 2.560, and the birefringence is 0.048.", "Born charges in e, as means over directions: Ni +1.90 (principal values +1.54, +2.06 and +2.11), Fe1 +3.84 (principal values +3.32, +3.89 and +4.32), Fe2 +3.19, O1 −2.33 (principal values −3.13, −2.18 and −1.66), O2 −2.14 (principal values −3.08, −1.86 and −1.49).", "Static permittivity, with the ions free and the cell held: 17.2 along a, 13.2 along b and 14.2 along c, with a mean of 14.9. Of the 8.34 that the ions add to the mean, 1.67 comes from the vibration at 322 cm⁻¹ (kinetic energy 49% O, 33% Ni and 18% Fe), 1.13 from that at 366 cm⁻¹ (69% O, 17% Ni and 13% Fe) and 0.78 from that at 359 cm⁻¹ (37% O, 35% Fe and 28% Ni). The lowest vibration that adds 0.1 or more is at 145 cm⁻¹ (66% Fe and 25% Ni), and adds 0.32. The polar vibrations' mean frequency, weighted by what each adds and taken over inverse squares, is 304 cm⁻¹.", "Optical vibrations at Γ, without the longitudinal shift, run from 143 to 679 cm⁻¹, and number 39. The lowest one's kinetic energy is 69% Fe and 22% Ni, and the highest one's 100% O. With the field that a long polar wave brings, the highest frequency in any direction is 680 cm⁻¹, and that vibration's kinetic energy is 86% O and 13% Fe."]}, "run_times": {"this_calculation": ["VASP, PBEsol+U DFPT permittivity and Born charges with their ground state (14 atoms, 8×8×8 k-mesh, spin-polarised): 1.9 h on 32 vCPUs (AMD EPYC).", "VASP, PBEsol+U forces in one displaced cell for Γ phonons, 15 runs (14 atoms, 5×5×5 k-mesh, spin-polarised): 3.2 to 7.2 min each on 16 vCPUs, summing to 78 min.", "Together these used 83 vCPU-hours."]}}